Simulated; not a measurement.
{"formula": "Sr2AuAl7", "space_group": "P4mm", "property": "surface energy and work function", "of": {"face": "(0 0 1)", "terminations": ["Al, with 2 Al at 1.60 Å and Au at 3.06 Å beneath it as cut", "Sr, with Al at 1.36 Å beneath it as cut"]}, "method": {"name": "r²SCAN on a slab", "program": "dft", "known_error": "In our r²SCAN tests, work functions were 0.2 eV too low on average and up to 0.7 (37 faces of 16 crystals), and five elements' mean surface energies within 21% of measurement; compounds' are untested."}, "notes": ["The surface stress is rough: in our test on one face of a metal, it went from 0.8 to 1.9 N/m with the mesh and the thickness.", "The cut breaks 42.4 Sr–Al (3.33 to 3.61 Å) and 5.3 Al–Al (2.64 Å) bonds per nm², for the two new faces together.", "The slab's two sides differ, so its energy and stress are their means, and any pair of numbers is in the order of the terminations.", "The slab is bare and stoichiometric. A learned potential (PET-OMat) chose its cut and starting positions, from which r²SCAN relaxed it, with its middle held. A reconstruction may have been missed, and no other thickness was tried.", "The values leave out spin–orbit coupling."], "caution": "The crystal's structure or ground state is in some doubt; see the notes after the results.", "structure": {"cell": {"a": 4.343, "c": 11.492}, "sites": [["Sr", "1a", 0, 0, 0], ["Sr", "1b", 0.5, 0.5, 0.4958], ["Au", "1a", 0, 0, 0.378], ["Al", "1a", 0, 0, 0.6019], ["Al", "1b", 0.5, 0.5, 0.1115], ["Al", "1b", 0.5, 0.5, 0.8815], ["Al", "2c", 0.5, 0, 0.2505], ["Al", "2c", 0.5, 0, 0.7439]], "relaxed_in": "r²SCAN", "starting_structure": "a guess, made by putting other elements into another crystal's structure, and relaxing or resizing it with learned potentials", "slab": {"atoms": 10, "thickness_A": 11.5, "surface_cell": {"a": 4.34, "b": 4.34, "gamma": 90.0}}}, "values": {"mean_surface_energy_J_per_m2": 1.13, "work_function_eV": [3.87, 2.1], "mean_tensile_surface_stress_averaged_over_directions_N_per_m": 0.1, "outer_atoms_move_out_from_slab_middle_A": [{"Al": -0.11}, {"Sr": -0.3}]}, "ground_state": {"method": "r²SCAN", "program": "dft", "energy_above_hull_meV_per_atom": 0, "magnetic_order": "none"}, "notes_on_the_results": {"notes": ["Another cut of this face gives 1.14 J/m², as the mean of its two sides.", "The remaining notes are on the crystal's structure and ground state.", "Learned potentials relaxed some other structures of this formula and put them higher, and DFT didn't calculate them, so one may still be lower."]}, "run_times": {"this_property": ["The learned potential PET-OMat, first guess at the structure, which DFT may not use (10 atoms): 9 s on 4 vCPUs (AMD EPYC).", "The learned potential PET-OMat, screening and relaxations of candidate slabs, 3 runs (at most 112 atoms): from 19 s (1 face) to 5.5 min (13 faces) on 16 vCPUs, summing to 6.4 min.", "r²SCAN relaxation in a fixed cell, 4 runs (cell with vacuum): from 10 s (10 atoms, 81 k-points, 4 steps) to 55 s (40 atoms, 18 k-points, 6 steps) on 16 vCPUs (AMD EPYC), summing to 2.6 min.", "r²SCAN single point, 7 runs: from 9 s (10 atoms, 1,014 k-points) to 54 s (40 atoms, 45 k-points, cell with vacuum) on 16 vCPUs (AMD EPYC), summing to 3.1 min.", "r²SCAN single point (10 atoms, 169 k-points, cell with vacuum): 15 s on 4 vCPUs (AMD EPYC).", "Together these used 3.2 vCPU-hours.", "These runs were for 4 cuts of its faces together."]}}